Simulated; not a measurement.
{"material": "amorphous Zn₀.₆Ta₀.₄O₁.₆ on GaN", "family": "amorphous insulators on GaN and silicon carbide", "design": {"channel": "GaN", "host": "Zn", "guest": "Ta", "share": 0.4, "nitrogen": 0}, "what": "one cell of amorphous Zn₀.₆Ta₀.₄O₁.₆", "formula": "Ta18Zn27O72", "method": "Quenched from the melt with the learned potential PET-MAD, which also gave the vibrations, and relaxed with its cell in r²SCAN (our DFT code). The gap with vibrations is from one snapshot, so its difference from the gap at rest is noisy. A gap is at Γ. It passes over one filled level for every 20 anions, and up to as many empty ones that are spread over fewer than ten atoms. The optical permittivity is from r²SCAN in VASP.", "check_against_measurements": {"summary": "Barriers for holes were compared with 18 photoemission values from three groups, mostly of simple oxides on GaN. A change of insulator within one group's values was 0.63 eV off, against 1.03 eV for predicting no change, but among the metal oxides alone it was hardly better than predicting no change. Barriers for electrons failed the same check (1.6 eV off, no better than no change), and oxynitrides, the interface's own dipole and the other properties are unchecked.", "properties": {"barrier for holes": {"bar": "missed, with an error in a change of 0.63 eV, where 0.5 was allowed and predicting no change gives 1.03", "least_change_taken_as_resolved": "0.65 eV"}}, "failed": {"barrier for electrons": "an error in a change of 1.63 eV, against a bar of 0.50 and 1.60 for predicting no change"}}, "known_limit": "Against 12 measured cases on GaN and SiC, ten of this method's conduction edges were within about 0.8 eV, as often high as low. MgO's was about 3 eV too low, and that of an oxide of Al and Ti 1.5 eV too high. So a change in the barrier for electrons between insulators was no better than predicting none.", "caveats": ["By our own rule, a cell is partly crystallised if its cations' strongest Bragg peak is over half a perfect crystal's. Glassy ones have 0.15 to 0.4 of it, and some lie between.", "The hybrid's gaps of these glasses can miss those of real films by about 2 eV either way. Silica's is 9.9 eV against a measured 8.9 (Afanas'ev and Stesmans, 2000), and MgO's barriers on GaN are 2.3 eV for holes and 0.1 for electrons, against a measured 1.2 and 2.8 (Supardan and colleagues, 2019)."], "quench_ps": 15.0, "partly_crystallised": false, "density_g_cm3": 6.585, "optical_permittivity_zz": 3.9, "gap_ev": {"r2scan": 3.511, "hse06": 4.756, "dielectric_dependent_pbe0": 5.569, "dielectric_dependent_pbe0_with_vibrations": 5.3}, "cations": {"Ta": {"anions_around": 5.778, "median_bond_angstrom": 1.969}, "Zn": {"anions_around": 4.222, "median_bond_angstrom": 1.999}}, "largest_force_left_ev_angstrom": 0.059, "structure_from_learned_potential": {"lattice_angstrom": [[11.744, 0.0, 0.0], [0.0, 11.744, 0.0], [0.0, 0.0, 11.744]], "sites_fractional": [["O", 0.1277, 0.6589, 0.1559], ["O", 0.8766, 0.1179, 0.9351], ["O", 0.5659, 0.4039, 0.86], ["O", 0.7367, 0.5067, 0.9433], ["Zn", 0.1307, 0.5228, 0.0581], ["Zn", 0.6591, 0.8457, 0.7633], ["Ta", 0.3869, 0.4514, 0.9078], ["Zn", 0.4086, 0.7491, 0.9563], ["O", 0.1147, 0.203, 0.0084], ["O", 0.8885, 0.8248, 0.221], ["O", 0.4882, 0.7177, 0.5608], ["Zn", 0.2261, 0.2133, 0.8984], ["Zn", 0.6524, 0.0627, 0.3977], ["O", 0.6302, 0.5449, 0.7076], ["Ta", 0.9055, 0.7208, 0.8893], ["Zn", 0.9327, 0.0651, 0.532], ["Ta", 0.1563, 0.0421, 0.7416], ["O", 0.2957, 0.0629, 0.8151], ["O", 0.7282, 0.7611, 0.626], ["Ta", 0.6291, 0.6026, 0.856], ["O", 0.3809, 0.4988, 0.7508], ["Ta", 0.9793, 0.1777, 0.0796], ["O", 0.3089, 0.5043, 0.2324], ["Ta", 0.5582, 0.7975, 0.2744], ["O", 0.9048, 0.8168, 0.4948], ["O", 0.5397, 0.9647, 0.6917], ["Ta", 0.1208, 0.2668, 0.5991], ["Zn", 0.6347, 0.6348, 0.5667], ["O", 0.6671, 0.5282, 0.4488], ["O", 0.9199, 0.8287, 0.752], ["O", 0.7622, 0.0402, 0.5279], ["O", 0.9116, 0.6291, 0.0277], ["O", 0.8769, 0.5753, 0.534], ["Ta", 0.8963, 0.7064, 0.616], ["O", 0.3028, 0.7289, 0.8267], ["O", 0.2682, 0.6616, 0.6207], ["O", 0.1027, 0.4452, 0.3943], ["O", 0.6639, 0.6754, 0.2801], ["O", 0.5305, 0.3553, 0.5906], ["Zn", 0.8362, 0.9314, 0.1112], ["Zn", 0.6179, 0.429, 0.0352], ["Zn", 0.4317, 0.3912, 0.2177], ["O", 0.2177, 0.7013, 0.3735], ["Zn", 0.2602, 0.409, 0.3846], ["O", 0.4569, 0.3978, 0.06], ["O", 0.0592, 0.6706, 0.6271], ["O", 0.2579, 0.3261, 0.5462], ["O", 0.2486, 0.0647, 0.3349], ["Zn", 0.4811, 0.2334, 0.0098], ["O", 0.6348, 0.1974, 0.7524], ["Zn", 0.9957, 0.3846, 0.2904], ["Ta", 0.532, 0.9808, 0.082], ["Zn", 0.5655, 0.4004, 0.4431], ["O", 0.5403, 0.7367, 0.8028], ["O", 0.736, 0.4806, 0.1566], ["O", 0.3285, 0.8619, 0.4945], ["O", 0.0063, 0.4571, 0.1338], ["O", 0.13, 0.2143, 0.7553], ["Zn", 0.206, 0.9693, 0.4721], ["Ta", 0.7598, 0.542, 0.312], ["O", 0.9488, 0.4158, 0.904], ["Zn", 0.918, 0.4448, 0.743], ["O", 0.7273, 0.1519, 0.2848], ["Zn", 0.7077, 0.1135, 0.9329], ["O", 0.964, 0.0365, 0.1376], ["O", 0.3635, 0.2917, 0.8906], ["O", 0.0201, 0.2093, 0.4889], ["O", 0.3502, 0.727, 0.1064], ["Zn", 0.4533, 0.0157, 0.8279], ["O", 0.5438, 0.0972, 0.9425], ["O", 0.5848, 0.3597, 0.2886], ["O", 0.8958, 0.87, 0.9607], ["Zn", 0.3749, 0.4236, 0.6073], ["Ta", 0.7213, 0.2904, 0.2178], ["O", 0.7828, 0.3699, 0.6951], ["O", 0.4501, 0.9082, 0.9643], ["Ta", 0.8774, 0.4588, 0.0328], ["O", 0.748, 0.9845, 0.7988], ["O", 0.4404, 0.1259, 0.1363], ["O", 0.8544, 0.2973, 0.0967], ["O", 0.0726, 0.9972, 0.876], ["O", 0.352, 0.2774, 0.3071], ["Zn", 0.6765, 0.0686, 0.6666], ["Ta", 0.9138, 0.9867, 0.8338], ["Zn", 0.0818, 0.1286, 0.338], ["Ta", 0.2746, 0.6584, 0.2219], ["Ta", 0.6321, 0.3519, 0.7201], ["Ta", 0.1678, 0.7336, 0.7401], ["O", 0.8992, 0.6039, 0.3055], ["O", 0.6428, 0.2663, 0.0772], ["O", 0.189, 0.0919, 0.5874], ["Zn", 0.9589, 0.8773, 0.3479], ["Ta", 0.3419, 0.6861, 0.4784], ["O", 0.4916, 0.5879, 0.948], ["O", 0.6337, 0.8887, 0.3873], ["Zn", 0.4194, 0.6619, 0.7188], ["O", 0.167, 0.8835, 0.6914], ["O", 0.0429, 0.9904, 0.4206], ["O", 0.8805, 0.6121, 0.7638], ["O", 0.3739, 0.5218, 0.4662], ["O", 0.6919, 0.006, 0.076], ["Ta", 0.3926, 0.1195, 0.2968], ["Zn", 0.4546, 0.8981, 0.5801], ["O", 0.7353, 0.7247, 0.886], ["O", 0.9729, 0.0483, 0.6923], ["O", 0.0718, 0.7, 0.8655], ["Zn", 0.0317, 0.5189, 0.5158], ["O", 0.8234, 0.3799, 0.323], ["O", 0.0285, 0.2327, 0.2302], ["Zn", 0.7489, 0.873, 0.5026], ["Zn", 0.9675, 0.6907, 0.181], ["O", 0.4964, 0.1087, 0.4138], ["O", 0.5855, 0.8206, 0.1208], ["O", 0.248, 0.4974, 0.9603], ["O", 0.4712, 0.9522, 0.2404], ["O", 0.0432, 0.4025, 0.6414], ["O", 0.427, 0.7126, 0.3224]]}, "structure_after_r2scan": {"lattice_angstrom": [[11.845, 0.489, 0.096], [0.489, 11.486, -0.281], [0.096, -0.281, 11.472]], "sites_fractional": [["O", 0.1002, 0.6557, 0.1559], ["O", 0.8831, 0.1071, 0.943], ["O", 0.5696, 0.4275, 0.8696], ["O", 0.7134, 0.5446, 0.9922], ["Zn", 0.0972, 0.5673, 0.9961], ["Zn", 0.6514, 0.8456, 0.7574], ["Ta", 0.3849, 0.4661, 0.9206], ["Zn", 0.3607, 0.7655, 0.9729], ["O", 0.1157, 0.1497, 0.9842], ["O", 0.8692, 0.8331, 0.2306], ["O", 0.4889, 0.7011, 0.5772], ["Zn", 0.2284, 0.2141, 0.9005], ["Zn", 0.6498, 0.076, 0.4073], ["O", 0.6491, 0.5425, 0.7255], ["Ta", 0.8947, 0.7084, 0.8758], ["Zn", 0.9288, 0.0903, 0.5365], ["Ta", 0.1514, 0.0383, 0.7363], ["O", 0.2888, 0.0504, 0.8116], ["O", 0.7368, 0.7619, 0.6192], ["Ta", 0.6131, 0.6129, 0.8779], ["O", 0.3736, 0.514, 0.7626], ["Ta", 0.9925, 0.1685, 0.0848], ["O", 0.3145, 0.5044, 0.237], ["Ta", 0.58, 0.7872, 0.2847], ["O", 0.91, 0.8206, 0.4857], ["O", 0.5461, 0.9756, 0.6836], ["Ta", 0.13, 0.267, 0.6029], ["Zn", 0.6405, 0.6354, 0.5863], ["O", 0.6622, 0.5231, 0.4597], ["O", 0.9406, 0.8104, 0.736], ["O", 0.7634, 0.0571, 0.5348], ["O", 0.9091, 0.623, 0.015], ["O", 0.8819, 0.5753, 0.4777], ["Ta", 0.9025, 0.7019, 0.5933], ["O", 0.2713, 0.7603, 0.829], ["O", 0.2639, 0.6879, 0.6177], ["O", 0.1178, 0.4543, 0.3743], ["O", 0.7039, 0.6754, 0.3028], ["O", 0.5365, 0.3499, 0.6012], ["Zn", 0.837, 0.9385, 0.1096], ["Zn", 0.6206, 0.4211, 0.0428], ["Zn", 0.4332, 0.3795, 0.2224], ["O", 0.2298, 0.7138, 0.371], ["Zn", 0.2737, 0.4173, 0.3918], ["O", 0.4625, 0.3942, 0.0623], ["O", 0.0614, 0.6595, 0.6096], ["O", 0.26, 0.3338, 0.5551], ["O", 0.2529, 0.0591, 0.3363], ["Zn", 0.471, 0.2276, 0.0077], ["O", 0.6608, 0.2129, 0.7888], ["Zn", 0.0551, 0.4126, 0.2312], ["Ta", 0.5351, 0.9697, 0.0815], ["Zn", 0.541, 0.425, 0.447], ["O", 0.5336, 0.7459, 0.806], ["O", 0.7236, 0.4593, 0.1832], ["O", 0.3508, 0.8708, 0.49], ["O", 0.0299, 0.4308, 0.0632], ["O", 0.124, 0.2174, 0.7603], ["Zn", 0.2013, 0.9547, 0.4722], ["Ta", 0.781, 0.5206, 0.3429], ["O", 0.8737, 0.3986, 0.9026], ["Zn", 0.9017, 0.4285, 0.74], ["O", 0.7334, 0.1276, 0.2826], ["Zn", 0.7012, 0.1331, 0.9464], ["O", 0.9654, 0.0335, 0.1514], ["O", 0.3505, 0.3038, 0.8949], ["O", 0.0248, 0.2213, 0.4916], ["O", 0.3187, 0.7526, 0.1302], ["Zn", 0.4471, 0.0019, 0.8261], ["O", 0.5387, 0.0848, 0.9378], ["O", 0.5759, 0.334, 0.3013], ["O", 0.9002, 0.8623, 0.9531], ["Zn", 0.3745, 0.4247, 0.6206], ["Ta", 0.72, 0.2771, 0.2306], ["O", 0.786, 0.3536, 0.6571], ["O", 0.4386, 0.9061, 0.9721], ["Ta", 0.8635, 0.4562, 0.0531], ["O", 0.7621, 0.9706, 0.7839], ["O", 0.4442, 0.1236, 0.1416], ["O", 0.8659, 0.292, 0.118], ["O", 0.0855, 0.9241, 0.8379], ["O", 0.3524, 0.2719, 0.3133], ["Zn", 0.6731, 0.0801, 0.6817], ["Ta", 0.9127, 0.9805, 0.831], ["Zn", 0.0921, 0.1389, 0.3432], ["Ta", 0.2459, 0.6533, 0.2159], ["Ta", 0.6438, 0.3607, 0.7197], ["Ta", 0.1402, 0.7599, 0.7363], ["O", 0.9114, 0.5347, 0.2364], ["O", 0.6579, 0.255, 0.0739], ["O", 0.197, 0.0959, 0.586], ["Zn", 0.9591, 0.8985, 0.3378], ["Ta", 0.3587, 0.7003, 0.4826], ["O", 0.4679, 0.6119, 0.9619], ["O", 0.621, 0.8926, 0.4148], ["Zn", 0.4021, 0.6827, 0.7313], ["O", 0.1561, 0.8933, 0.6366], ["O", 0.0423, 0.0005, 0.4182], ["O", 0.8787, 0.6038, 0.7371], ["O", 0.3882, 0.5139, 0.4719], ["O", 0.6906, 0.9968, 0.0633], ["Ta", 0.3936, 0.1092, 0.3061], ["Zn", 0.4799, 0.951, 0.5332], ["O", 0.731, 0.7292, 0.8789], ["O", 0.9735, 0.0617, 0.7019], ["O", 0.067, 0.6688, 0.8584], ["Zn", 0.0471, 0.5057, 0.5136], ["O", 0.8069, 0.3543, 0.3515], ["O", 0.0661, 0.2361, 0.217], ["Zn", 0.7549, 0.8859, 0.5064], ["Zn", 0.9388, 0.6878, 0.1854], ["O", 0.487, 0.0995, 0.44], ["O", 0.5922, 0.8051, 0.1228], ["O", 0.2575, 0.535, 0.9916], ["O", 0.4845, 0.9524, 0.249], ["O", 0.041, 0.4094, 0.6488], ["O", 0.4629, 0.7042, 0.3339]]}, "run_times": ["r²SCAN and HSE06 on the channel's crystal in our DFT code (4 atoms): 11 s on 16 vCPUs (Intel Xeon).", "melt, quench and vibrations of the glass with PET-MAD, 6 runs (117 atoms): 2,397 to 2,559 s each on 4 vCPUs (AMD EPYC).", "r²SCAN relaxation of the glass in our DFT code, 6 runs (117 atoms): 251 to 1,018 s each on 16 vCPUs (AMD EPYC, Intel Xeon).", "levels of the glass in our DFT code, once with HSE06 and twice with dielectric-dependent PBE0, 6 runs (117 atoms): 317 to 947 s each on 16 vCPUs (AMD EPYC, Intel Xeon).", "melt and quench of the insulator on the channel with PET-MAD, 10 runs (294 atoms): 1,583 to 2,956 s each on 16 vCPUs (AMD EPYC).", "r²SCAN relaxation of the stack in our DFT code, 10 runs (384 atoms): 412 to 1,268 s each on 16 vCPUs (AMD EPYC, Intel Xeon)."]}